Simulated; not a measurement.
{"material": "I4/mmm TiGa₃(001) on Fm-3m ScSe(100)", "family": "joints between two conductors", "design": {"substrate": "ScSe", "film": "TiGa3", "fit": 1}, "method": "One abrupt interface between two stoichiometric slabs in vacuum, at 0 K, with the film strained to the substrate. Indices are on the axes of each space group's standard setting. Each crystal was relaxed beforehand in r²SCAN+rVV10 in VASP. The learned potential PET-MAD ranked its faces and endings, and with D3 chose the arrangement, and but for magnetic metals and some other magnets set the film's thinning and inner displacements and each slab's far face, which DFT holds as they are. r²SCAN+rVV10 in our DFT code (PAW, 480 eV, dipole correction) relaxed up to 6 Å on each side of the interface, and the same atoms of each slab alone, for up to three pairs of endings. The values are those of the pair with the highest work of separation less the cost of its two cuts, which is the potential's less what the bare slabs gain in DFT.", "check_against_measurements": {"summary": "The works were compared with published values for 30 pairs. The 6 pairs of solid elements, whose values rest on estimated surface energies, were 0.27 J/m² off (root mean square), but the 24 of a metal on a carbide, nitride or boride, mostly measured as liquid drops and then raised by 28% (the median by which the solid metals' calculated surface energies exceed their liquids' measured surface tensions), were 1.3 J/m² too high on average, and their differences hardly beat predicting none (1.15 against 1.26 J/m²). The work functions of 41 faces, nearly all of elements, were 0.31 eV off, and 0.11 eV too low on average. Works between other compounds, and the distance, are unchecked. About a fifth of the library was added after this comparison: most of its magnets, ordered alloys and semimetals, every crystal of over 24 atoms, and those with Pr, Nd or a noble gas.", "properties": {"work of separation": {"bar": "missed, with an error in a change of 1.18 J/m², against a bar of 0.45 and 1.44 for predicting no change", "least_change_taken_as_resolved": "1.45 J/m²"}, "contact potential": {"bar": "missed, with an error in a change of 0.41 eV, against a bar of 0.30 and 0.82 for predicting no change", "least_change_taken_as_resolved": "0.45 eV"}}}, "warnings": ["Nothing tests how far the two crystals would react in time, or whether this interface could be grown. Other faces, endings or oxygen contents can give very different values."], "substrate": {"formula": "ScSe", "space_group": "Fm-3m", "lattice_lengths_A": [5.454, 5.454, 5.454], "face": "(100)", "cells_in_the_ending": 1, "outer_planes_before_relaxing": "ScSe, ScSe at 2.7 Å", "on_the_relaxed_bare_face": "each element's outermost atom lies at a depth of 0.0 Å for Se and 0.4 Å for Sc", "bare_work_function_eV": 3.03}, "film": {"formula": "TiGa3", "space_group": "I4/mmm", "lattice_lengths_A": [3.751, 3.751, 8.709], "face": "(001)", "cells_in_the_ending": 1, "outer_planes_before_relaxing": "TiGa, Ga₂ at 2.2 Å", "on_the_relaxed_bare_face": "each element's outermost atom lies at a depth of 0.0 Å for Ga and 0.3 Å for Ti", "note": "The lattice lengths are the unstrained crystal's, and the bare levels the strained film's.", "bare_work_function_eV": 4.2}, "fit": "1 cell of TiGa₃(001) on 1 of ScSe(100), with [010] along [011], in 14.9 Å² and 22 atoms; the film is strained by +2.8% and +2.8% in the plane and −1.7% along its normal", "values": {"work_of_separation_J_per_m2": 2.22, "shortest_distance_across_A": 2.54, "contact_potential_eV": 1.18}, "standard_errors": {}, "definitions": {"work_of_separation_J_per_m2": "The energy to part the interface into two relaxed slabs, with the film still strained.", "shortest_distance_across_A": "The shortest distance between an atom of the substrate and one of the film.", "contact_potential_eV": "The film's work function less the substrate's, on the bare faces that join."}, "search": ["the learned potential PET-MAD, with D3's dispersion, relaxed 32 placings of 2 pairs of endings, and has a work of separation of 2.41 J/m² for this one", "ScSe ends, before relaxing and in one cell of its face, in ScSe, ScSe at 2.7 Å", "TiGa₃ ends, before relaxing and in one cell of its face, in TiGa, Ga₂ at 2.2 Å"], "other_endings": ["in the same DFT with TiGa₃ ending in Ga₂, TiGa at 2.2 Å, which ranks 0.37 J/m² behind: contact potential +1.48 eV and work of separation 1.87 J/m², with a bare work function of 4.51 eV for TiGa₃ and Ga–Sc nearest across (its joined cell's furthest atom, of Sc, moved 0.91 Å)"], "bonding": "shortest distance across 2.54 Å (Ti–Se, the film's atom first); contacts within 1.17 times their covalent radii and 0.7 Å of both atoms' shortest: Ti–Se 6.7 per nm² at 2.54 Å, Ga–Sc 6.7 per nm² at 2.67 Å", "structure": {"cell_A": [[3.856, 0.0, 0.0], [0.0, 3.856, 0.0], [0.0, 0.0, 38.4]], "symbols": "Sc Se Sc Se Sc Se Sc Se Sc Se Ga Ga Ti Ga Ga Ga Ti Ga Ga Ga Ti Ga", "substrate_atoms": 10, "positions_from_the_learned_potential_A": [[3.85, 3.85, 7.47], [1.93, 1.92, 7.11], [1.93, 1.92, 9.89], [3.85, 3.85, 10.03], [0.0, 0.0, 12.68], [1.93, 1.93, 12.68], [1.94, 1.93, 15.38], [0.01, 0.01, 15.41], [0.02, 0.01, 18.18], [1.94, 1.94, 18.07], [1.94, 0.03, 31.29], [0.01, 1.96, 31.29], [1.94, 1.95, 29.12], [0.01, 0.02, 29.19], [0.01, 1.95, 27.04], [1.94, 0.03, 27.04], [0.01, 0.02, 24.9], [1.94, 1.95, 24.96], [1.94, 0.02, 22.79], [0.01, 1.94, 22.79], [1.94, 1.94, 20.64], [0.01, 0.01, 20.86]], "relaxed_positions_A": [[3.85, 3.85, 7.47], [1.93, 1.92, 7.11], [1.93, 1.92, 9.89], [3.85, 3.85, 10.03], [0.0, 0.0, 12.68], [1.93, 1.93, 12.68], [1.93, 1.93, 15.4], [0.0, 0.0, 15.41], [0.0, 0.01, 18.16], [1.93, 1.93, 18.05], [1.94, 0.02, 31.36], [0.01, 1.95, 31.36], [1.94, 1.94, 29.19], [0.01, 0.01, 29.26], [0.01, 1.94, 27.12], [1.94, 0.02, 27.12], [0.01, 0.01, 24.93], [1.94, 1.94, 24.97], [1.94, 0.01, 22.78], [0.01, 1.94, 22.78], [1.93, 1.94, 20.6], [0.01, 0.01, 20.83]], "largest_force_eV_per_A": 0.016}, "run_times": ["structure search with the learned potential PET-MAD and D3 (22 atoms): 94 s on 16 vCPUs (AMD EPYC).", "r²SCAN+rVV10 relaxation of a slab in our DFT code, 5 runs (10 to 22 atoms): 15 to 82 s each on 16 vCPUs (AMD EPYC, Intel Xeon).", "r²SCAN+rVV10 single point of a slab in our DFT code, 5 runs (10 to 22 atoms): 9 to 67 s each on 16 vCPUs (AMD EPYC, Intel Xeon)."]}